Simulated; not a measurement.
{"formula": "K2VO2F3", "space_group": "Pnma", "property": "Bader charges", "method": {"name": "r²SCAN, with Bader's analysis of the density", "program": "our DFT code", "known_error": "In our tests on over 100 crystals, our DFT code's and VASP's mean charges of an element differed by 0.01 e in the median, and by about 0.3 e at most, in perchlorates, where our DFT code's match a calculation with all the electrons."}, "notes": ["Sites are numbered by element in the order of the structure's list, and are given only where an element's atoms differ by 0.05 e or more.", "A Bader charge is not an oxidation state: in a salt it's usually smaller, and in an alloy it also counts how the atoms share the space.", "Our own script averages the atoms' charges, and gives any maximum of the density on a bond between two like atoms of a non-metal or metalloid to those atoms.", "The remaining notes are on the crystal's structure and ground state.", "In a chromate or an alkali metal's vanadate, the gap in r²SCAN can be too wide, as four were by 15 to 23% in our tests."], "values": {"mean_charges_e": {"K": 0.89, "V": 2.34, "O": -0.92, "F": -0.77}, "charges_of_unlike_sites_e": {"F1": -0.82, "F2": -0.75, "F3": -0.73}, "mean_basin_volumes_Å3": {"K": 18.3, "V": 6.5, "O": 16.1, "F": 13.8}}, "structure": {"cell": {"a": 7.301, "b": 5.643, "c": 11.335}, "sites": [["K", "4c", 0.0273, 0.25, 0.2147], ["K", "4c", 0.3128, 0.25, 0.9113], ["V", "4c", 0.2973, 0.25, 0.5713], ["O", "8d", 0.1758, 0.0226, 0.6137], ["F", "4a", 0, 0, 0], ["F", "4c", 0.2273, 0.25, 0.4105], ["F", "4c", 0.4677, 0.25, 0.6934]], "relaxed_in": "r²SCAN", "starting_structure": "a calculated one from the Materials Project"}, "ground_state": {"method": "r²SCAN", "program": "our DFT code", "energy_above_hull_meV_per_atom": 0, "magnetic_order": "none"}, "run_times": {"this_property": ["Our DFT code, r²SCAN single point with Bader charges (32 atoms, 80 k-points): 19 s on 16 vCPUs (AMD EPYC)."]}}